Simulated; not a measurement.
{"formula": "CaIn4Ga2", "space_group": "P4/nbm", "property": "Bader charges", "method": {"name": "r²SCAN, with Bader's analysis of the density", "program": "our DFT code", "known_error": "In our tests on over 100 crystals, our DFT code's and VASP's mean charges of an element differed by 0.01 e in the median, and by about 0.3 e at most, in perchlorates, where our DFT code's match a calculation with all the electrons."}, "notes": ["A Bader charge is not an oxidation state: in a salt it's usually smaller, and in an alloy it also counts how the atoms share the space.", "Our own script averages the atoms' charges, and gives any maximum of the density on a bond between two like atoms of a non-metal or metalloid to those atoms.", "Electrons between the atoms, as in an electride, count as an atom's unless the density has a maximum there."], "values": {"mean_charges_e": {"Ca": 1.39, "In": -0.07, "Ga": -0.56}, "mean_basin_volumes_Å3": {"Ca": 15.9, "In": 26.8, "Ga": 24.7}}, "structure": {"origin_choice": 2, "cell": {"a": 6.429, "c": 8.337}, "sites": [["Ca", "2c", 0.75, 0.25, 0], ["In", "8m", 0.0436, 0.9564, 0.3355], ["Ga", "4g", 0.25, 0.25, 0.1466]], "relaxed_in": "r²SCAN", "starting_structure": "a calculated one, made by putting other elements into a structure from the Materials Project or the Crystallography Open Database and relaxing it with the learned potential PET-OMat"}, "ground_state": {"method": "r²SCAN", "program": "our DFT code", "energy_above_hull_meV_per_atom": 14, "magnetic_order": "none"}, "run_times": {"this_property": ["Our DFT code, r²SCAN single point with Bader charges (14 atoms, 256 k-points): 52 s on 4 vCPUs (Intel Xeon)."]}}